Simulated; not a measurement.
{"formula": "Ta4AlC3", "space_group": "P6_3/mmc", "property": "a calculation that gave no result", "of": "the optical frequencies, with the atoms that move in each", "method": {"name": "lattice dynamics at Γ, starting from the crystal as relaxed in SCAN", "program": "VASP 6.6.1", "in_general": "The harmonic frequencies at the zone centre of the primitive cell are calculated in the ground state's own method and magnetic order, for a metal or an insulator. They leave out the longitudinal shift, anharmonicity and the rest of the zone, so they can't show that a crystal is stable. Against 15 or more crystals' measurements, r²SCAN's and HSE06's highest frequency was typically 2 or 3% off, more if soft. Our DFT code gives the force constants, or VASP the forces on displaced atoms, from which our own scripts take them. The scripts impose the crystal's symmetry and the acoustic sum rule, and find the modes.", "caveats": ["Two forms have this group. This is β, with some Ta in trigonal prisms of C, and α is calculated apart."]}, "notes": ["Its times may leave out other runs that it had begun."], "structure": {"cell": {"a": 3.072, "c": 24.538}, "sites": [["Ta", "4f", "1/3", "2/3", 0.0548], ["Ta", "4f", "1/3", "2/3", 0.6593], ["Al", "2c", "1/3", "2/3", 0.25], ["C", "2a", 0, 0, 0], ["C", "4e", 0, 0, 0.1105]], "relaxed_in": "SCAN", "starting_structure": "a calculated one from the Materials Project"}, "notes_on_the_results": {"notes": ["The electrons did not reach self-consistency in VASP."]}, "run_times": {"this_calculation": ["VASP, SCAN forces in one displaced cell for Γ phonons, with its SCF unconverged (16 atoms, 512 k-points): 79 min on 16 vCPUs (AMD EPYC)."]}}